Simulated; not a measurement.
{"formula": "LaScCu2Sn2", "space_group": "P-3m1", "property": "Bader charges", "method": {"name": "r²SCAN, with Bader's analysis of the density", "program": "our DFT code", "known_error": "In our tests on over 100 crystals, our DFT code's and VASP's mean charges of an element differed by 0.01 e in the median, and by about 0.3 e at most, in perchlorates, where our DFT code's match a calculation with all the electrons."}, "notes": ["A Bader charge is not an oxidation state: in a salt it's usually smaller, and in an alloy it also counts how the atoms share the space.", "Our own script averages the atoms' charges, and gives any maximum of the density on a bond between two like atoms of a non-metal or metalloid to those atoms.", "Electrons between the atoms, as in an electride, count as an atom's unless the density has a maximum there.", "The values leave out spin–orbit coupling."], "structure": {"cell": {"a": 4.475, "c": 7.569}, "sites": [["La", "1a", 0, 0, 0], ["Sc", "1b", 0, 0, 0.5], ["Cu", "2d", "1/3", "2/3", 0.3367], ["Sn", "2d", "1/3", "2/3", 0.7242]], "relaxed_in": "r²SCAN", "starting_structure": "a calculated one from the Open Quantum Materials Database"}, "values": {"mean_charges_e": {"La": 1.46, "Sc": 1.52, "Cu": -0.55, "Sn": -0.95}, "mean_basin_volumes_Å3": {"La": 24.8, "Sc": 11.6, "Cu": 18.0, "Sn": 29.5}}, "ground_state": {"method": "r²SCAN", "program": "our DFT code", "energy_above_hull_meV_per_atom": 5, "magnetic_order": "none"}, "notes_on_the_results": {"notes": ["The remaining notes are on the crystal's structure and ground state.", "The crystal's relaxation began in space group P3m1 with 6 atoms in the primitive cell, and ended within 0.03 Å of the higher symmetry of space group P-3m1."]}, "run_times": {"this_property": ["Our DFT code, r²SCAN single point with Bader charges (6 atoms, 847 k-points): 16 s on 4 vCPUs (AMD EPYC)."]}}